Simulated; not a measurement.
{"material": "amorphous Ho₂O₃ on GaN", "family": "amorphous insulators on GaN and silicon carbide", "design": {"channel": "GaN", "host": "Ho", "guest": null, "share": 0.1, "nitrogen": 0}, "what": "band alignment of amorphous Ho₂O₃ on GaN(0001)", "method": "The line-up is the mean of 10 stacks in r²SCAN, and the insulator's edges are the median of 6 vibrating cells in dielectric-dependent PBE0. All were quenched with the learned potential PET-MAD. The channel's edges are HSE06's, with spin–orbit coupling. The code is our DFT code, but for the channel's lattice and spin–orbit shift and the permittivity, which are VASP's. The interfaces are abrupt, with no interlayer. A stack has a gap if r²SCAN gives it over 0.3 eV at its one k-point. The others are averaged in, and the barriers are unsound if they are the majority. The optical permittivity is from r²SCAN in VASP.", "check_against_measurements": {"summary": "Barriers for holes were compared with 18 photoemission values from three groups, mostly of simple oxides on GaN. A change of insulator within one group's values was 0.63 eV off, against 1.03 eV for predicting no change, but among the metal oxides alone it was hardly better than predicting no change. Barriers for electrons failed the same check (1.6 eV off, no better than no change), and oxynitrides, the interface's own dipole and the other properties are unchecked.", "properties": {"barrier for holes": {"bar": "missed, with an error in a change of 0.63 eV, where 0.5 was allowed and predicting no change gives 1.03", "least_change_taken_as_resolved": "0.65 eV"}}, "failed": {"barrier for electrons": "an error in a change of 1.63 eV, against a bar of 0.50 and 1.60 for predicting no change"}}, "known_limit": "Against 12 measured cases on GaN and SiC, ten of this method's conduction edges were within about 0.8 eV, as often high as low. MgO's was about 3 eV too low, and that of an oxide of Al and Ti 1.5 eV too high. So a change in the barrier for electrons between insulators was no better than predicting none. Where our DFT code holds a lanthanide's 4f shell in the core, it uses pslibrary's PAW files with an added f projector. That projector was set by agreement with VASP, so a repeat in VASP isn't wholly independent.", "caveats": ["The learned potential treated Ho as Y. DFT has Ho with its 4f shell in the core, so the edges leave out any 4f levels.", "By our own rule, a cell is partly crystallised if its cations' strongest Bragg peak is over half a perfect crystal's. Glassy ones have 0.15 to 0.4 of it, and some lie between.", "The hybrid's gaps of these glasses can miss those of real films by about 2 eV either way. Silica's is 9.9 eV against a measured 8.9 (Afanas'ev and Stesmans, 2000), and MgO's barriers on GaN are 2.3 eV for holes and 0.1 for electrons, against a measured 1.2 and 2.8 (Supardan and colleagues, 2019)."], "percent_of_stacks_with_a_gap": 100.0, "channel_gap_ev": 3.154, "values": {"electron_barrier_ev": 0.883, "hole_barrier_ev": 1.206, "insulator_gap_ev": 5.244, "density_g_cm3": 8.359, "optical_permittivity": 3.783}, "standard_errors_of_sampling": {"electron_barrier_ev": 0.106, "hole_barrier_ev": 0.097, "insulator_gap_ev": 0.078, "density_g_cm3": 0.037, "optical_permittivity": 0.019}, "partly_crystallised_but_counted_with_the_rest": {"stacks": "1 of 10", "cells_of_the_glass": "0 of 6"}, "definitions": "The barrier for holes is the channel's valence edge less the insulator's, and that for electrons is the insulator's conduction edge less the channel's. By our own rule, the glass's valence edge passes over one filled level for every 20 anions, which in oxides usually puts it 0.2 to 0.7 eV under the highest, and with nitrogen can put it further. Its conduction edge passes over up to as many empty levels that are spread over fewer than ten atoms.", "run_times": ["r²SCAN and HSE06 on the channel's crystal in our DFT code (4 atoms): 11 s on 16 vCPUs (Intel Xeon).", "melt, quench and vibrations of the glass with PET-MAD, 6 runs (95 atoms): 888 to 1,069 s each on 4 vCPUs (Intel Xeon).", "r²SCAN relaxation of the glass in our DFT code, 6 runs (95 atoms): 86 to 418 s each on 16 vCPUs (AMD EPYC).", "levels of the glass in our DFT code, once with HSE06 and twice with dielectric-dependent PBE0, 6 runs (95 atoms): 182 to 625 s each on 16 vCPUs (AMD EPYC, Intel Xeon).", "melt and quench of the insulator on the channel with PET-MAD, 10 runs (277 atoms): 748 to 1,591 s each on 16 vCPUs (AMD EPYC, Intel Xeon).", "r²SCAN relaxation of the stack in our DFT code, 10 runs (367 atoms): 427 to 1,681 s each on 16 vCPUs (Intel Xeon)."]}